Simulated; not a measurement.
{"material": "amorphous Si₉₀C₁₀ at 2.202 g/cm³", "family": "covalent amorphous films", "design": {"base": "Si", "second": "C", "second_percent": 10, "third": null, "third_percent": 0, "fourth": null, "fourth_percent": 0, "packing": 93}, "nominal_atomic_percent": {"C": 10.0, "Si": 90.0}, "method": "One cell of this glass, which learned potentials quenched from the melt and DFT then relaxed. One cell's values scatter about the glass's. Springs hindered gas molecules from forming while it was hot, and where there is Si they also hinder any O from bonding to C or H. The density is an input. So fast a quench leaves far more dangling bonds than a real film has, and the composition may really crystallise or unmix. VASP then calculated the cells in r²SCAN+rVV10 at one k-point, without spin. A cell counts as relaxed if no force is over 0.15 eV/Å. A learned potential proposes how the ions follow a strain or a field, and directions in which it slides are pinned. That can leave one cell's modulus a fifth too high. The moduli are Voigt's averages, an upper bound. Neighbours are counted within 0.4 Å of the sum of their covalent radii but not across four-membered rings, and their means are over the atoms other than hydrogen. The mean bond length averages each kind of bond's median, and leaves out bonds to hydrogen. The formation energy is from the elements' crystals and molecules, whose runs had their own cutoff and k-meshes, with no correction. The electrons' responses are plain r²SCAN's. The spectrum is of independent electrons on a finer mesh, with the empty bands raised by HSE06's shift. The index is at 633 nm, from ε∞ in a finite field, with that spectrum's dispersion. A defect's absorption can pull a cell's index below √ε∞.", "check_against_measurements": {"summary": "Against measurements on deposited films, at their measured densities, this method's mean error, and its root-mean-square error in a change, were: Young's modulus 15% high and 31% (9 cases, and 4 with no value); index 31% high and 76% (10 cases, and 7 with no value); dielectric constant κ 4% low and 23% (13 cases, and 1 with no value). Over amorphous materials of all sorts, they were 1% high and 2% for 50 bond lengths, and 1% high and 13% for 53 coordination numbers. The index did no better than predicting no change. No formation energy or thermal conductivity was compared.", "properties": {"Young's modulus": {"bar": "missed, with an error in a change of 31%, against a bar of 22% and 143% for predicting no change", "least_change_taken_as_resolved": "37%"}, "dielectric constant κ": {"bar": "missed, with an error in a change of 23%, against a bar of 15% and 40% for predicting no change", "least_change_taken_as_resolved": "27%"}, "mean bond length": {"bar": "missed, with an error in a change of 2.7% among films, against a bar of 2% and 22% for predicting no change", "least_change_taken_as_resolved": "4%"}, "mean coordination number": {"bar": "missed, with an error in a change of 13% (15% among films), against a bar of 10% and 69% for predicting no change", "least_change_taken_as_resolved": "17%"}}, "failed": {"refractive index": "an error in a change of 76%, against a bar of 3.5% and 18% for predicting no change"}}, "atoms_in_the_cell": {"C": 10, "Si": 90}, "density_g_per_cm3": 2.202, "youngs_modulus_gpa": 115.677, "mean_coordination": 3.84, "mean_bond_length_angstrom": 2.304, "formation_energy_ev_per_atom": 0.317, "pressure_gpa": -3.873, "bulk_modulus_gpa": 66.571, "shear_modulus_gpa": 47.785, "failures": [], "structure_from_the_learned_potential": {"cubic_cell_side_angstrom": 12.592, "positions_angstrom": {"C": [[1.309, 4.546, 3.35], [6.022, 9.077, 1.273], [0.16, 5.193, 3.012], [8.382, 7.751, 6.436], [11.619, 5.672, 12.117], [1.327, 8.193, 2.485], [6.732, 4.497, 1.833], [10.624, 11.204, 1.905], [9.882, 4.865, 2.128], [5.338, 2.707, 4.286]], "Si": [[1.736, 3.02, 2.316], [0.305, 0.412, 4.177], [8.353, 10.636, 4.277], [12.476, 9.095, 11.902], [0.844, 8.207, 7.397], [6.594, 9.121, 9.177], [5.506, 3.099, 2.318], [2.229, 6.991, 5.824], [11.148, 8.426, 4.186], [4.5, 7.108, 6.318], [0.006, 11.812, 6.172], [6.454, 3.936, 5.191], [9.873, 9.764, 2.682], [6.047, 2.135, 11.304], [1.658, 10.101, 10.771], [11.903, 7.055, 8.84], [10.752, 6.281, 1.03], [10.39, 0.047, 7.048], [4.096, 12.353, 3.332], [8.472, 3.796, 1.289], [1.297, 12.422, 11.224], [4.661, 12.306, 1.07], [9.251, 11.639, 11.06], [2.067, 4.722, 5.051], [6.642, 5.176, 10.735], [3.568, 3.718, 1.149], [5.346, 10.108, 6.007], [12.357, 11.686, 2.195], [8.128, 3.479, 11.361], [3.657, 5.908, 0.416], [12.398, 7.028, 2.714], [10.069, 12.386, 0.616], [9.376, 8.278, 0.785], [3.467, 0.479, 11.793], [12.337, 0.483, 0.322], [0.224, 3.82, 6.331], [2.837, 5.63, 8.842], [7.107, 7.768, 0.837], [4.863, 4.425, 8.979], [1.893, 8.785, 4.231], [6.738, 10.951, 10.747], [11.434, 3.895, 2.594], [8.526, 1.353, 1.645], [4.568, 8.961, 7.885], [8.539, 9.149, 7.749], [2.91, 7.803, 1.511], [6.131, 12.259, 6.522], [5.233, 0.153, 10.194], [1.712, 3.89, 10.418], [5.897, 0.868, 4.464], [5.765, 5.279, 6.993], [3.642, 2.879, 5.225], [3.644, 2.789, 11.605], [5.689, 7.321, 4.189], [3.736, 2.59, 7.665], [0.526, 0.7, 9.201], [1.411, 2.812, 8.306], [1.006, 9.747, 1.377], [10.051, 3.062, 9.921], [1.884, 11.925, 7.743], [12.483, 2.732, 0.83], [8.123, 0.416, 3.777], [0.072, 6.844, 11.185], [9.179, 5.289, 3.93], [3.053, 9.612, 12.572], [7.662, 7.104, 9.766], [12.003, 4.015, 11.458], [10.6, 0.673, 9.367], [5.425, 10.325, 0.126], [9.661, 1.469, 5.293], [8.548, 11.239, 6.614], [7.177, 8.741, 5.238], [2.411, 1.321, 3.849], [9.387, 4.405, 7.791], [6.295, 1.34, 0.919], [10.193, 9.473, 11.419], [2.362, 6.165, 11.006], [2.326, 9.705, 8.508], [8.724, 3.539, 5.665], [11.663, 2.426, 4.542], [9.846, 8.164, 9.487], [11.255, 5.574, 7.069], [7.796, 6.267, 7.576], [6.912, 5.465, 3.466], [0.089, 9.538, 5.572], [9.906, 6.977, 5.503], [6.059, 5.689, 0.441], [4.803, 8.686, 2.569], [4.313, 0.341, 7.987], [3.866, 10.162, 4.132]]}}, "structure_relaxed_by_dft": {"cubic_cell_side_angstrom": 12.592, "positions_angstrom": {"C": [[1.296, 4.523, 3.357], [6.052, 9.088, 1.285], [0.158, 5.188, 2.988], [8.372, 7.749, 6.439], [11.593, 5.672, 12.118], [1.318, 8.196, 2.476], [6.736, 4.503, 1.831], [10.625, 11.228, 1.949], [9.877, 4.871, 2.148], [5.356, 2.702, 4.279]], "Si": [[1.726, 2.984, 2.316], [0.331, 0.449, 4.193], [8.324, 10.613, 4.264], [12.477, 9.106, 11.88], [0.829, 8.214, 7.397], [6.584, 9.11, 9.189], [5.503, 3.11, 2.328], [2.206, 7.001, 5.809], [11.151, 8.445, 4.194], [4.485, 7.06, 6.316], [0.025, 11.83, 6.169], [6.475, 3.939, 5.185], [9.873, 9.727, 2.656], [6.04, 2.146, 11.317], [1.647, 10.128, 10.746], [11.898, 7.066, 8.834], [10.772, 6.282, 1.056], [10.422, 0.037, 7.038], [4.087, 12.33, 3.343], [8.475, 3.795, 1.288], [1.295, 12.432, 11.229], [4.656, 12.319, 1.084], [9.23, 11.642, 11.058], [2.084, 4.741, 5.035], [6.671, 5.158, 10.75], [3.555, 3.742, 1.196], [5.352, 10.107, 6.017], [12.4, 11.69, 2.238], [8.148, 3.442, 11.382], [3.646, 5.908, 0.4], [12.402, 7.021, 2.738], [10.057, 12.411, 0.59], [9.387, 8.28, 0.732], [3.457, 0.49, 11.814], [12.351, 0.452, 0.344], [0.218, 3.839, 6.313], [2.859, 5.576, 8.833], [7.107, 7.783, 0.763], [4.922, 4.429, 9.003], [1.89, 8.793, 4.234], [6.718, 10.947, 10.744], [11.426, 3.871, 2.564], [8.508, 1.352, 1.649], [4.574, 8.943, 7.88], [8.524, 9.158, 7.764], [2.905, 7.822, 1.476], [6.159, 12.261, 6.512], [5.219, 0.146, 10.215], [1.679, 3.863, 10.481], [5.902, 0.849, 4.449], [5.77, 5.251, 6.994], [3.659, 2.915, 5.231], [3.632, 2.804, 11.651], [5.661, 7.28, 4.174], [3.745, 2.615, 7.669], [0.564, 0.724, 9.194], [1.41, 2.85, 8.296], [0.983, 9.735, 1.365], [10.071, 3.077, 9.91], [1.922, 11.942, 7.735], [12.457, 2.7, 0.824], [8.119, 0.395, 3.765], [0.05, 6.85, 11.179], [9.187, 5.3, 3.943], [3.048, 9.646, 12.556], [7.659, 7.093, 9.788], [11.959, 3.995, 11.469], [10.631, 0.678, 9.351], [5.429, 10.348, 0.145], [9.656, 1.453, 5.293], [8.573, 11.231, 6.614], [7.15, 8.703, 5.225], [2.443, 1.323, 3.864], [9.385, 4.414, 7.789], [6.268, 1.355, 0.946], [10.199, 9.482, 11.398], [2.331, 6.154, 11.0], [2.33, 9.713, 8.489], [8.746, 3.536, 5.659], [11.641, 2.432, 4.522], [9.837, 8.154, 9.482], [11.257, 5.593, 7.066], [7.787, 6.269, 7.593], [6.92, 5.478, 3.462], [0.089, 9.563, 5.579], [9.909, 6.99, 5.506], [6.058, 5.69, 0.437], [4.796, 8.656, 2.55], [4.346, 0.364, 7.998], [3.877, 10.139, 4.135]]}}, "run_times": ["melt and quenches on learned NEPs in LAMMPS, and an anneal on PET-MAD-S 1.6, 6 runs (100 atoms): 2,763 to 4,478 s each on 4 vCPUs (AMD EPYC, Intel Xeon).", "r²SCAN+rVV10 relaxation in VASP, 6 runs (100 atoms): 329 to 2,093 s each on 16 vCPUs (AMD EPYC, Intel Xeon).", "r²SCAN response to a field in VASP (100 atoms): 1,730 s on 16 vCPUs (AMD EPYC).", "r²SCAN+rVV10 force constants in VASP (100 atoms): 445 s on 16 vCPUs (Intel Xeon).", "r²SCAN+rVV10 elastic constants in VASP, 6 runs (100 atoms): 721 to 1,201 s each on 16 vCPUs (AMD EPYC, Intel Xeon).", "HSE06 levels in VASP, 4 runs (100 atoms): 66 to 137 s each on 16 vCPUs (AMD EPYC, Intel Xeon).", "r²SCAN optical spectrum in VASP, 4 runs (100 atoms): 371 to 573 s each on 16 vCPUs (AMD EPYC, Intel Xeon).", "r²SCAN response to a field in VASP, with no result, 3 runs: 58 to 115 s each on 16 vCPUs (AMD EPYC, Intel Xeon)."]}